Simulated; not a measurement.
{"formula": "Mg2Ir5AlB2", "space_group": "P4/mbm", "property": "surface energy and work function", "of": {"face": "(1 1 0)", "terminations": ["2 Al, with MgIr2 at 0.96 Å beneath it as cut", "MgIr2, with B at 0.69 Å beneath it as cut"]}, "method": {"name": "r²SCAN on a slab", "program": "dft", "known_error": "In our r²SCAN tests, work functions were 0.2 eV too low on average and up to 0.7 (37 faces of 16 crystals), and five elements' mean surface energies within 21% of measurement; compounds' are untested."}, "notes": ["The surface stress is rough: in our test on one face of a metal, it went from 0.8 to 1.9 N/m with the mesh and the thickness.", "The cut breaks 20.6 Ir–Al (2.57 Å), 20.6 Mg–Ir (2.80 Å), 10.3 Ir–Ir (3.00 Å) and 5.2 Mg–B (2.62 Å) bonds per nm², for the two new faces together.", "The slab's two sides differ, so its energy and stress are their means, and any pair of numbers is in the order of the terminations.", "The slab is bare and stoichiometric. A learned potential (PET-OMat) chose its cut and starting positions, from which r²SCAN relaxed it, with its middle held. A reconstruction may have been missed, and no other thickness was tried.", "The values leave out spin–orbit coupling."], "caution": "Some of these results are doubtful; see the notes after them.", "values": {"mean_surface_energy_J_per_m2": 2.28, "work_function_eV": [3.94, 4.82], "mean_tensile_surface_stress_averaged_over_directions_N_per_m": 2.1, "outer_atoms_move_out_from_slab_middle_A": [{"Al": -0.15}, {"Mg": -0.15, "Ir": -0.25}]}, "structure": {"cell": {"a": 9.387, "c": 2.919}, "sites": [["Mg", "4g", 0.1766, 0.6766, 0], ["Ir", "2c", 0, 0.5, 0.5], ["Ir", "8j", 0.0712, 0.2141, 0.5], ["Al", "2a", 0, 0, 0], ["B", "4g", 0.3741, 0.8741, 0]], "relaxed_in": "r²SCAN", "starting_structure": "a calculated one from the Materials Project", "slab": {"atoms": 40, "thickness_A": 13.3, "surface_cell": {"a": 2.92, "b": 13.28, "gamma": 90.0}}}, "ground_state": {"method": "r²SCAN", "program": "dft", "energy_above_hull_meV_per_atom": 0, "magnetic_order": "none"}, "notes_on_the_results": {"notes": ["The final run, on a finer mesh than the relaxation's, leaves forces of up to 0.11 eV/Å, so the moves are rough.", "Another cut of this face gives 2.21 J/m²."]}, "run_times": {"this_property": ["The learned potential PET-OMat, first guess at the structure, which DFT may not use (20 atoms): 7 s on 4 vCPUs (Intel Xeon).", "The learned potential PET-OMat, screening and relaxations of candidate slabs, 3 runs (at most 112 atoms): from 45 s (1 face) to 2.4 min (9 faces) on 16 vCPUs, summing to 4.2 min.", "r²SCAN relaxation in a fixed cell, 3 runs (cell with vacuum): from 53 s (40 atoms, 52 k-points, 5 steps) to 4.2 min (60 atoms, 26 k-points, 8 steps) on 16 vCPUs, summing to 9.0 min.", "r²SCAN single point, 3 runs (cell with vacuum): from 77 s to 2.7 min (both of those: 60 atoms, 57 k-points) on 16 vCPUs, summing to 6.5 min.", "r²SCAN single point, 5 runs: from 80 s (20 atoms, 950 k-points) to 5.0 min (40 atoms, 95 k-points, cell with vacuum) on 4 vCPUs, summing to 15 min.", "r²SCAN relaxation in a fixed cell, 2 runs (40 atoms, 39 k-points, cell with vacuum): 3.0 min (6 steps) and 7.0 min (7 steps) on 4 vCPUs (Intel Xeon 6975P-C).", "Together these used 6.9 vCPU-hours.", "These runs were for 5 cuts of its faces together."]}}